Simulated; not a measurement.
{"formula": "V11Ru", "space_group": "Immm", "property": "Mössbauer parameters", "of": {"nucleus": "99Ru"}, "method": {"name": "r²SCAN", "program": "dft", "known_error": "In our tests its isomer shifts missed 11 measured ones by 0.06 mm/s on average, of a range of 1.9."}, "notes": ["The parameters are for atoms at rest. Velocities are for the γ ray of 89.4 keV. The coupling is eQVzz, for the excited level's tabulated quadrupole moment Q of +231 mb (Stone, IAEA, INDC(NDS)-0833, 2021).", "The isomer shift is against Ru metal, from the density at the nucleus by a straight line that is fitted to the measured shifts of 11 sites. Four of those are complex ions, which we calculated in salts of our own choice. We haven't compared this nucleus's calculated couplings with measured ones."], "structure": {"cell": {"a": 4.224, "b": 5.969, "c": 12.572}, "sites": [["V", "2a", 0, 0, 0], ["V", "4h", 0, 0.2503, 0.5], ["V", "4i", 0, 0, 0.3296], ["V", "4j", 0.5, 0, 0.1651], ["V", "8l", 0, 0.25, 0.1665], ["Ru", "2d", 0.5, 0, 0.5]], "relaxed_in": "r²SCAN", "starting_structure": "a guess, made by putting other elements into another crystal's structure, and relaxing or resizing it with learned potentials"}, "values": {"sites": {"Ru": {"isomer_shift_mm_per_s": 0.27, "quadrupole_coupling_mm_per_s": -0.06, "Vzz_1e21_V_per_m2": -0.81, "asymmetry": 0.67, "Vzz_axis": "along b"}}}, "ground_state": {"method": "r²SCAN", "program": "dft", "energy_above_hull_meV_per_atom": 1, "magnetic_order": "none"}, "notes_on_the_results": {"notes": ["By Löwdin's projections, Ru's d orbitals hold 7.37 electrons, and dxy + dx²−y² − (dxz + dyz)/2 − dz² is +0.02, with z along the axis of Vzz. These counts move charge from anions to cations, so they compare only between sites with like neighbours, and to about 0.03 electron. A positive imbalance makes Vzz more positive, but uneven p orbitals, which aren't counted, often outweigh it."]}, "run_times": {"this_property": ["r²SCAN single point with electric field gradients (12 atoms, 1,125 k-points): 20 s on 16 vCPUs (AMD EPYC).", "r²SCAN single point with electric field gradients (12 atoms, 540 k-points): 28 s on 4 vCPUs (AMD EPYC).", "r²SCAN single point (12 atoms, 540 k-points): 43 s on 4 vCPUs (AMD EPYC).", "Together these used 10 vCPU-minutes."]}}